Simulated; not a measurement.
{"formula": "AsTeSe4", "space_group": "C2/m", "property": "surface energy and work function", "of": {"face": "(2 0 1)", "termination": "half a plane of Te, with Se at 0.55 Å beneath it as cut"}, "method": {"name": "r²SCAN+rVV10 on a slab", "program": "dft", "known_error": "In our r²SCAN tests, work functions were 0.2 eV too low on average and up to 0.7 (37 faces of 16 crystals), and five elements' mean surface energies within 21% of measurement; compounds' are untested."}, "notes": ["The surface stress is rough: in our test on one face of a metal, it went from 0.8 to 1.9 N/m with the mesh and the thickness.", "Layers, chains or molecules can stay where the learned potential left them, with forces under the limit, so the outer atoms' moves are unsure.", "The cut leaves half of one plane on each side, and a face that ends in a whole plane can have very different values.", "The cut breaks 8.2 Te–Se (2.77 Å) and 5.5 As–Se (2.66 Å) bonds per nm², for the two new faces together.", "The slab is bare and stoichiometric. A learned potential (PET-OMat) chose its cut and starting positions, from which r²SCAN+rVV10 relaxed it, with its middle held. A reconstruction may have been missed, and no other thickness was tried.", "The values leave out spin–orbit coupling."], "caution": "Some of these results are doubtful; see the notes after them.", "structure": {"cell": {"a": 12.502, "b": 3.756, "c": 6.497, "beta": 99.77}, "sites": [["As", "2a", 0, 0, 0], ["Te", "2d", 0, 0.5, 0.5], ["Se", "4i", 0.1355, 0, 0.3635], ["Se", "4i", 0.369, 0, 0.1107]], "relaxed_in": "r²SCAN+rVV10", "starting_structure": "a calculated one from the Alexandria database", "slab": {"atoms": 48, "thickness_A": 16.4, "surface_cell": {"a": 7.51, "b": 9.93, "gamma": 79.1}}}, "values": {"surface_energy_J_per_m2": 0.31, "work_function_eV": 4.72, "tensile_surface_stress_averaged_over_directions_N_per_m": -1.5, "outer_atoms_move_out_from_slab_middle_A": {"Te": -0.18}}, "ground_state": {"method": "r²SCAN+rVV10", "program": "dft", "energy_above_hull_meV_per_atom": 70, "magnetic_order": "none"}, "notes_on_the_results": {"notes": ["Relaxing forms new Se–Se bonds of 2.24 Å.", "It moves Se atoms by up to 1.9 Å, so the values are of a face that has rearranged, and may no longer end as it was cut.", "Another cut of this face gives 0.27 J/m², as the mean of its two sides.", "Another cut of this face gives 0.3 J/m², as the mean of its two sides."]}, "run_times": {"this_property": ["The learned potential PET-OMat, first guess at the structure, which DFT may not use (6 atoms): 10 s on 4 vCPUs (AMD EPYC).", "The learned potential PET-OMat, screening and relaxations of candidate slabs, 3 runs (at most 112 atoms): from 20 s (1 face) to 3.2 min (15 faces) on 16 vCPUs (AMD EPYC), summing to 5.5 min.", "r²SCAN+rVV10 relaxation in a fixed cell, 6 runs (cell with vacuum): from 27 s (18 atoms, 60 k-points, 4 steps) to 7.7 min (60 atoms, 15 k-points, 12 steps) on 16 vCPUs (AMD EPYC), summing to 19 min.", "r²SCAN+rVV10 single point, 10 runs: from 16 s (6 atoms, 1,512 k-points) to 4.8 min (60 atoms, 40 k-points, cell with vacuum) on 16 vCPUs (AMD EPYC), summing to 16 min.", "r²SCAN+rVV10 single point with band energies (48 atoms, 48 k-points, bands at 17 k-points, cell with vacuum): 2.5 min on 16 vCPUs (AMD EPYC).", "Together these used 11 vCPU-hours.", "These runs were for 6 cuts of its faces together."]}}